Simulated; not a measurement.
{"material": "A free film of tetragonal (P4₂/nmc) HfO2 with (001) faces, 6 layers of cations thick, at its crystal's own lattice, with 2 × (H2O taken up) on each face of the cell", "series": ["A free film of tetragonal (P4₂/nmc) HfO2 with (001) faces, 6 layers of cations thick, at its crystal's own lattice, with both faces ended alike. What changes is the ending.", "A free film of HfO2 with faces that come from the fluorite cube's {100}, 6 layers of cations thick, at its crystal's own lattice, with 2 × (H2O taken up) on each face of the cell. What changes is the phase and its face.", "A free film of tetragonal (P4₂/nmc) HfO2 with (001) faces, 6 layers of cations thick, at its crystal's own lattice, with n × (H2O taken up) on each face of the cell. What changes is the number n.", "A free film of a compound in the phase tetragonal (P4₂/nmc) with (001) faces, 6 layers of cations thick, at its crystal's own lattice, with 2 × (H2O taken up) on each face of the cell. What changes is the compound.", "A free film of tetragonal (P4₂/nmc) HfO2 with (001) faces, at its crystal's own lattice, with 2 × (H2O taken up) on each face of the cell. What changes is the thickness."], "method": "Plane-wave PAW DFT in VASP 6.6.1, with static nuclei and a 600 eV cutoff, on a neutral periodic film of Hf12O28H8 with 14 Å of vacuum and a dipole correction. It was cut from the crystal's r²SCAN+rVV10 structure (indexed on a cell of 3.565, 3.565 and 5.157 Å at 90.0°, 90.0° and 90.0°), with a face of 5.042 × 5.042 Å at 90.0°. Energies are on a 2×2 k-mesh that is shifted off Γ. Levels are on a 2×2 one with Γ, which can miss a band's edge, and so are HSE06's energies, as differences from r²SCAN+rVV10's. One-shot HSE06 is HSE06's energy and levels on r²SCAN+rVV10's orbitals, without self-consistency. There is no vibrational energy, substrate or electrode. The learned potential PET-MAD, with an electrostatic term of ours, relaxed 591 arrangements of a face on 1 cut of the crystal, with the inside held, and then 85 whole films. It also relaxed 34 starts made from the forms that like films take at another thickness or strain, in a smaller cell or in a like compound. This film comes from such a start. With steps from PET-MAD, r²SCAN+rVV10 relaxed 14 structures, and this is the lowest that keeps the phase. The others ended +0.07, +0.19, -0.34, -0.56, -0.63, -0.76, -0.80, -0.88, -0.95, -1.16, -1.16, -1.35 and -1.55 eV from it. One that only DFT keeps may have little or no barrier against leaving its phase. No larger cell was searched, and no other phase unless this film or a like one fell into it. Every atom was free, with no symmetry. The other functionals' values are single points on that structure and on its crystal's. By our own marks, a film keeps its phase if at most a twentieth of its middle layers' bonds break, as few are new, and as vectors they lie within 0.3 Å of the crystal's on average, and keep 40% of the differences between their lengths. A bond that moves by over 1.2 Å counts as broken.", "known_errors": ["r²SCAN+rVV10's adsorption energies of water, with no vibrations, against 10 heats measured on oxides' powders: 39% off on average (our mark is 25%), and 10 are too large in size; the changes between them are 59% off (mark 50%), and 26 of 33 go the right way. This missed our marks.", "r²SCAN+rVV10's adsorption energies of water and ammonia, with no vibrations, against 6 from thermal desorption off single faces of TiO2 and MgO: 24% off on average (our mark is 25%), and 5 are too large in size; the changes between them are 40% off (mark 50%), and 6 of 6 go the right way. This met our marks.", "r²SCAN+rVV10's surface energies with water, against 7 measured on powders: 62% off on average (our mark is 25%), and 0 are too large in size; the changes between them are 92% off (mark 50%), and 13 of 17 go the right way. This missed our marks.", "The crystals' ionisation energies in HSE06, one-shot or self-consistent, against 9 from photoemission on oxides and GaN: 7% off on average (our mark is 10%), and 3 are too large in size; the changes between them are 71% off (mark 50%), and 24 of 27 go the right way. This missed our marks.", "A search with twice the effort, from another seed, found a lower form, by over 0.02 J/m², in 3 of 34 films with an ending or moved ions that keep their phase. The largest gain was 0.09 J/m², or 8% of their mean surface energy.", "The records give the forms so found, but a film with no such start may have missed as much.", "With hydrogen on the faces, the levels depend on which of several nearly tied arrangements is lowest. In 33 of our first 94 watered films with several forms, those within 0.1 eV of each other differed by over 0.5 eV in the vacuum's step, and by up to 1.9 eV, or 30% of an ionisation energy.", "In PBEsol, Quantum ESPRESSO's energies for each area differ from VASP's by 1.1% on average, in 82 of our bare films.", "On average over the 348 of our bare HfO2 films that had both, one-shot HSE06 differs from self-consistent HSE06 by 0.3% in the energy for each area, +0.05 eV (+0.6%) in the ionisation energy and +0.13 eV (+2.5%) in the gap.", "Another code, our DFT code, with its own PAW files, puts the polar, antipolar and tetragonal crystals' r²SCAN+rVV10 energies over the monoclinic's within 2.1 meV per cation of VASP's, and within 3.5%."], "doubts": ["Some of these results are doubtful; see the notes after them."], "thickness_at_the_crystal's_density_nm": 1.55, "r²SCAN+rVV10_phase": "Of the 48 bonds that its middle has as cut, it has broken 1, and it has made 0 new. As vectors they lie 0.14 Å from the crystal's, and have 99% of the differences between their lengths. The coordination there is 6.7. So it keeps its phase. It is only metastable, as another film that was found lies 1.55 eV a cell (129 meV per cation) lower in r²SCAN+rVV10, at the same lattice. Of the 48 bonds that that one's middle has as cut, it has broken 6, and it has made 0 new. As vectors they lie 0.62 Å from the crystal's, and have 163% of the differences between their lengths. The coordination there is 6.6. So it has left its phase, as it was cut. Of the compound's crystals that we calculated, each turned and strained to fit, the nearest to its middle is monoclinic (P2₁/c), with the atoms a root-mean-square 0.11 Å off, and the next is non-polar orthorhombic (Pbcn), at 0.36 Å.", "energies": {"about": "The film's energy over that of its crystal and the gases, for the area of its two faces, so it's their mean. The cell takes up 4 H2O, as free molecules at 0 K.", "surface_energy_J_per_m2": {"r²SCAN+rVV10": 0.061, "r²SCAN": 0.0, "PBEsol": -0.068, "LDA": -0.366, "one-shot HSE06": 0.12, "HSE06": 0.115}, "the_compound's_usual_phase": "monoclinic (P2₁/c)", "the_film's_energy_over_that_phase's_crystal_and_the_gases_meV_per_cation": {"r²SCAN+rVV10": 144.0, "r²SCAN": 147.6, "PBEsol": 116.9, "LDA": 17.8, "one-shot HSE06": 187.1, "HSE06": 185.0}, "its_own_crystal's_part_of_that_meV_per_cation": {"r²SCAN+rVV10": 127.8, "r²SCAN": 147.5, "PBEsol": 134.8, "LDA": 114.6, "one-shot HSE06": 155.5, "HSE06": 154.7}, "coverage": "7.87 × (H2O taken up) per nm²", "energy_of_the_change_from_the_bare_film_eV": {"for": "each (H2O taken up)", "r²SCAN+rVV10": -1.359, "r²SCAN": -1.178, "PBEsol": -1.199, "LDA": -1.677, "one-shot HSE06": -0.962, "HSE06": -0.963, "methods_agree_on_the_sign": "yes"}}, "r²SCAN+rVV10_stress": {"about": "The film's stress beyond its crystal's, as the mean of its two faces. It's positive where a face would shrink, and x is along the cell's first axis.", "surface_stress_N_per_m": {"xx": -1.05, "yy": -1.63, "xy": 0.1}}, "levels_eV": {"the_top's_vacuum_over_the_bottom's": {"r²SCAN+rVV10": 1.25, "r²SCAN": 1.26, "PBEsol": 1.29, "LDA": 1.34, "HSE06": 1.27}, "about_the_edges": "Against the vacuum beside each face. The film's own edges are its last filled and first empty levels, wherever in the film they lie. The crystal's edges are those of the bulk, placed by the mean potential at the middle layers' cations, so they leave out surface states and confinement.", "the_film's_own_edges": {"r²SCAN+rVV10": {"top": {"ionisation_energy": 7.13, "electron_affinity": 2.04}, "bottom": {"ionisation_energy": 5.9, "electron_affinity": 0.8}, "gap": 5.09}, "one-shot HSE06": {"top": {"ionisation_energy": 7.87, "electron_affinity": 1.68}, "bottom": {"ionisation_energy": 6.64, "electron_affinity": 0.44}, "gap": 6.19}, "HSE06": {"top": {"ionisation_energy": 7.88, "electron_affinity": 1.96}, "bottom": {"ionisation_energy": 6.61, "electron_affinity": 0.69}, "gap": 5.92}}, "the_crystal's_edges": {"r²SCAN+rVV10": {"top": {"ionisation_energy": 7.33, "electron_affinity": 2.16}, "bottom": {"ionisation_energy": 6.09, "electron_affinity": 0.93}, "gap": 5.17}, "one-shot HSE06": {"top": {"ionisation_energy": 8.05, "electron_affinity": 1.7}, "bottom": {"ionisation_energy": 6.81, "electron_affinity": 0.46}, "gap": 6.35}, "HSE06": {"top": {"ionisation_energy": 8.07, "electron_affinity": 1.82}, "bottom": {"ionisation_energy": 6.8, "electron_affinity": 0.55}, "gap": 6.25}}, "change_in_the_crystal's_ionisation_energy_from_the_bare_film_as_the_faces'_mean": {"r²SCAN+rVV10": -1.6, "one-shot HSE06": -1.59, "HSE06": -1.6, "methods_agree_on_the_sign": "yes"}}, "r²SCAN+rVV10_structure": {"about": "Coordinations are Hoppe's effective ones, with their weighted bond lengths. An anion's charge is Bader's, with its hydrogens'. A face's anions are those down to 1.2 Å under its outer layer of cations.", "space_group_within_0.05_A": "P1", "its_cut_leaves_two_like_faces": true, "the_crystal": {"coordination": 6.8, "bond_A": 2.143, "bader_charge_e": 2.67, "anions": ["8 O on 4 cations at 2.21 Å, -1.33 e"]}, "layers_of_cations_from_the_top": {"coordination": [5.7, 6.0, 6.4, 7.1, 6.7, 7.7], "bond_A": [2.083, 2.096, 2.128, 2.154, 2.135, 2.175], "bader_charge_e": [2.65, 2.65, 2.67, 2.68, 2.66, 2.69]}, "spacings_between_them_A": [2.75, 2.615, 2.575, 2.55, 2.545], "their_changes_from_the_crystal's_percent": [6.7, 1.4, -0.1, -1.1, -1.3], "each_face's_anions_and_any_foreign_ones_inside": {"top": ["2 O on 2 cations at 2.05 Å, -1.32 e", "2 O on 3 cations at 2.12 Å, -1.34 e", "2 OH2 on 1 cation at 2.30 Å, -0.01 e"], "bottom": ["1 O on 3 cations at 2.10 Å, -1.32 e", "1 O on 4 cations at 2.19 Å, -1.33 e", "4 OH on 2 cations at 2.20 Å, -0.68 e"]}, "cell_A": [[5.042, 0.0, 0.0], [0.0, 5.042, 0.0], [0.0, 0.0, 31.2]], "fractional_positions": {"O": "0.2306 0.3341 0.7755; 0.6914 0.7891 0.7742; 0.1868 0.8390 0.7422; 0.7298 0.2819 0.7406; 0.2198 0.3513 0.6828; 0.6807 0.7749 0.6803; 0.1818 0.8462 0.6533; 0.7522 0.2521 0.6508; 0.7330 0.7047 0.5923; 0.2410 0.2584 0.5917; 0.2476 0.7487 0.5740; 0.7183 0.1948 0.5693; 0.7575 0.7254 0.5069; 0.2607 0.2387 0.5061; 0.2566 0.7384 0.4920; 0.7675 0.2266 0.4896; 0.7761 0.7543 0.4230; 0.2445 0.2194 0.4225; 0.2703 0.7243 0.4115; 0.7511 0.2481 0.4093; 0.7453 0.7080 0.3389; 0.2920 0.2451 0.3379; 0.2353 0.7573 0.3312; 0.8026 0.1980 0.3278; 0.8442 0.7891 0.2594; 0.1984 0.1519 0.2581; 0.3514 0.6472 0.2573; 0.6953 0.2851 0.2509", "H": "0.0375 0.3574 0.7729; 0.2527 0.1403 0.7725; 0.8861 0.7687 0.7724; 0.6655 0.9829 0.7721; 0.9846 0.9221 0.2539; 0.4913 0.5234 0.2477; 0.2735 0.2077 0.2312; 0.7700 0.2230 0.2245", "Hf": "0.4580 0.5614 0.7228; 0.9573 0.0531 0.7007; 0.0205 0.5170 0.6264; 0.5071 0.9916 0.6208; 0.4984 0.4904 0.5417; 0.0037 0.9913 0.5380; 0.5080 0.9844 0.4574; 0.0089 0.4866 0.4572; 0.5052 0.4861 0.3760; 0.0114 0.9854 0.3751; 0.5238 0.9662 0.2941; 0.0239 0.4807 0.2939"}}, "notes_on_the_results": {"doubts": ["Any faces with which it leaves its phase are passed over, so its faces needn't be those that it has at other thicknesses.", "The bare film that its change counts from is only metastable, 0.19 J/m² over one that has left the phase, in r²SCAN+rVV10.", "No barrier towards the lower film was calculated, so this one may only rest on a shoulder on the way there."]}, "run_times": ["a crystal's r²SCAN+rVV10 relaxation in VASP, with steps from PET-MAD, 6 runs (12 atoms): 264 to 519 s each on 8 vCPUs (AMD EPYC).", "a search of the faces with the learned potential PET-MAD, 5 runs (36 to 48 atoms): 180 to 673 s each on 16 vCPUs (AMD EPYC, Intel Xeon).", "a film's r²SCAN+rVV10 relaxation in VASP, with steps from PET-MAD, 21 runs (36 to 48 atoms): 253 to 2,254 s each on 16 vCPUs (AMD EPYC, Intel Xeon).", "relaxations with the learned potential PET-MAD, 8 runs (36 to 48 atoms): 40 to 183 s each on 8 vCPUs (AMD EPYC, Intel Xeon).", "a film's single points in VASP, in r²SCAN+rVV10, r²SCAN, PBEsol and the LDA, with Bader's charges by critic2, 2 runs (36 to 48 atoms): 533 to 767 s each on 16 vCPUs (AMD EPYC).", "a film's one-shot HSE06 single point in VASP, after one in r²SCAN+rVV10, 2 runs (36 to 48 atoms): 301 to 317 s each on 16 vCPUs (AMD EPYC, Intel Xeon).", "a film's HSE06 single point in VASP, after one in r²SCAN+rVV10, 2 runs (36 to 48 atoms): 1,336 to 1,915 s each on 32 vCPUs (AMD EPYC, Intel Xeon).", "a crystal's single points in VASP, in r²SCAN+rVV10, r²SCAN, PBEsol and the LDA, with Bader's charges by critic2, 2 runs (12 atoms): 239 to 288 s each on 8 vCPUs (AMD EPYC).", "a crystal's one-shot HSE06 single point in VASP, after one in r²SCAN+rVV10, 3 runs (12 atoms): 135 to 173 s each on 8 vCPUs (AMD EPYC).", "a crystal's HSE06 single point in VASP, after one in r²SCAN+rVV10 (12 atoms): 555 s on 16 vCPUs (AMD EPYC).", "a crystal's HSE06 single point in VASP, after one in r²SCAN+rVV10, 2 runs (12 atoms): 583 to 947 s each on 32 vCPUs (AMD EPYC).", "a crystal's r²SCAN+rVV10 relaxation in VASP, with steps from PET-MAD, 3 runs (12 to 24 atoms): 415 to 482 s each on 16 vCPUs (AMD EPYC).", "a crystal's single points in VASP, in r²SCAN+rVV10, r²SCAN, PBEsol and the LDA, with Bader's charges by critic2 (12 atoms): 176 s on 16 vCPUs (AMD EPYC).", "a molecule's r²SCAN+rVV10 relaxation in VASP, and its single points in the other functionals (3 atoms): 457 s on 16 vCPUs (AMD EPYC)."]}